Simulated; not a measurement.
{"formula": "Sc3RhGaAl2Sn2", "space_group": "Amm2", "property": "electric field gradients and quadrupole couplings", "method": {"name": "r²SCAN", "program": "dft", "known_error": "In our tests on 74 crystals, 83 quadrupole couplings of various elements lay typically 10% from the measured ones, and within 25% four times in five, though small ones can be far off."}, "notes": ["The gradients are for atoms at rest. Vzz is the tensor's principal value of largest size. A coupling is the size of eQVzz/h, for the isotope's tabulated quadrupole moment Q (Stone, IAEA, INDC(NDS)-0833, 2021). A site's number counts its element's sites in the structure's order.", "Spin–orbit coupling is left out, which can move the gradients at and beside Sn. In our tests it moved some heavy elements' by next to nothing, and Bi's in Bi₂Se₃ by over half."], "structure": {"cell": {"a": 4.16, "b": 12.013, "c": 6.986}, "sites": [["Sc", "2a", 0, 0, 0], ["Sc", "4d", 0, 0.1962, 0.4091], ["Rh", "2a", 0, 0, 0.6112], ["Ga", "2b", 0.5, 0, 0.3801], ["Al", "4e", 0.5, 0.112, 0.7201], ["Sn", "4e", 0.5, 0.1672, 0.1063]], "relaxed_in": "r²SCAN", "starting_structure": "a calculated one from the Open Quantum Materials Database"}, "values": {"sites": {"Sc1": {"Vzz_1e21_V_per_m2": 1.1, "asymmetry": 0.61, "isotope": "45Sc", "quadrupole_coupling_size_MHz": 5.86, "highest_NQR_line_MHz": 1.21}, "Sc2": {"Vzz_1e21_V_per_m2": -1.21, "asymmetry": 0.76, "isotope": "45Sc", "quadrupole_coupling_size_MHz": 6.45, "highest_NQR_line_MHz": 1.3}, "Rh": {"Vzz_1e21_V_per_m2": -2.32, "asymmetry": 0.14}, "Ga": {"Vzz_1e21_V_per_m2": -8.01, "asymmetry": 0.13, "isotope": "69Ga", "quadrupole_coupling_size_MHz": 33.1, "highest_NQR_line_MHz": 16.6}, "Al": {"Vzz_1e21_V_per_m2": -2.8, "asymmetry": 0.28, "Vzz_axis": "along a", "isotope": "27Al", "quadrupole_coupling_size_MHz": 9.94, "highest_NQR_line_MHz": 2.94}, "Sn": {"Vzz_1e21_V_per_m2": -11.0, "asymmetry": 0.44}}}, "ground_state": {"method": "r²SCAN", "program": "dft", "energy_above_hull_meV_per_atom": 51, "magnetic_order": "none"}, "notes_on_the_results": {"notes": ["By Löwdin's projections, Al's p orbital along the axis of Vzz holds 0.96 electrons, and the two across it 0.70 each on average. These counts move charge from anions to cations, so they compare only between sites with like neighbours, and to about 0.03 electron. In our tests such counts followed large changes of a gradient, but not always those of about 10%.", "At Sc1, Sc2, Rh, Ga and Sn, a coarser mesh of k-points may change the gradient by up to a quarter, or by 0.04 × 10²¹ V/m² where it is small."]}, "run_times": {"this_property": ["r²SCAN single point with electric field gradients, 2 runs (9 atoms): 16 s (1,056 k-points) and 30 s (2,304 k-points) on 16 vCPUs (AMD EPYC).", "r²SCAN single point (9 atoms, 480 k-points): 48 s on 4 vCPUs (Intel Xeon).", "Together these used 15 vCPU-minutes."]}}